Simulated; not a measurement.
{"formula": "CaPdGa3", "space_group": "I4mm", "property": "optical response and colour of a metal", "method": {"name": "r²SCAN", "program": "dft", "known_error": "In our tests on 21 metals, its reflectance near 633 nm missed the measured one by 4 percentage points in the median, but by 19 to 28 in copper, TiN and AuAl₂, and in an earlier test by 38 in VN."}, "notes": ["The spectrum is that of independent particles, without local fields or spin–orbit coupling. The free electrons' damping isn't calculated, but taken as 0.1 eV. The transitions between bands are smeared by 0.1 eV, and their lifetimes, which would smooth peaks and dips, are left out.", "A reflectance is a flat surface's at normal incidence, and the colour is that of its mirror reflection in daylight. They and ε are means over polarisations. The film is free-standing and has that mean ε, and the sunlight is AM1.5G. The sphere is far smaller than the wavelength, and a value for a range is a mean over photon energy.", "The lowest plasmon is taken as the first energy at which ε₁ rises through zero with an ε₂ under 2, or under 5 if that zero is sharp. The strongest peak of energy loss can lie far higher. Over 8 eV ε₁ often grazes zero, so the plasmon can be many eV wide, and another zero could have counted. Its energy hasn't been tested against measurement."], "structure": {"cell": {"a": 4.206, "c": 10.881}, "sites": [["Ca", "2a", 0, 0, 0], ["Pd", "2a", 0, 0, 0.3785], ["Ga", "2a", 0, 0, 0.6054], ["Ga", "4b", 0, 0.5, 0.2514]], "relaxed_in": "r²SCAN", "starting_structure": "a calculated one from the Alexandria database"}, "values": {"unscreened_plasma_energy_of_free_electrons_eV": 6.27, "least_unscreened_plasma_energy_over_polarisations_eV": 6.17, "polarisation_of_plasmon_and_onset": "none, as they are those of the mean ε", "lowest_plasmon_eV": 13.22, "interband_onset_eV": null, "reflectance_percent": {"450 nm": 52, "550 nm": 70, "633 nm": 73, "650 nm": 73}, "permittivity_at_633_nm": {"ε1": -18, "ε2": 18}, "interband_ε2": {"0.5 eV": 34, "0.75 eV": 33, "1 eV": 26, "1.25 eV": 30, "1.5 eV": 34, "2 eV": 16, "3 eV": 8.9, "5 eV": 5.4}, "plasmonic_quality_−ε1/ε2_at_633_nm": 0.97, "colour_CIELAB": {"L*": 87, "a*": -3, "b*": 14, "C*": 15}, "sunlight_absorbed_by_an_opaque_piece_percent": 31, "daylight_through_a_10_nm_film_percent": 30, "width_of_hyperbolic_range_eV": 0.0, "absorption_of_a_small_sphere_in_water_um2_per_um3": {"400 to 700 nm": 22, "700 to 1350 nm": 4.0}, "mean_interband_ε2_from_800_to_2500_nm": 31}, "ground_state": {"method": "r²SCAN", "program": "dft", "energy_above_hull_meV_per_atom": 37, "magnetic_order": "none"}, "notes_on_the_results": {"notes": ["The free electrons' plasma energy is 6.27 eV (6.3 across c and 6.2 along c). With the transitions between bands, the lowest plasmon lies at 13.22 eV, where the mean ε₁ rises through zero and ε₂, with the free electrons' part, is 0.60.", "Up to 8 eV, the mean ε₂ of the transitions between bands has local peaks of 33 at 1.5 eV and 11 at 3.5 eV. It is already over 1 at 0.3 eV, the lowest energy that is looked at, so no onset is given. A clear window, in which it stays under 1 just above the plasmon, is looked for only where the plasmon lies under 5 eV.", "At 633 nm, depending on the polarisation, it reflects 76% across c and 68% along c, a contrast of 8 points.", "The absorption of a small sphere of it in water has no strong, clear peak between 0.5 and 5 eV, but rises to 94 μm² per μm³ by 5 eV. The sphere's plasmon needs ε₁ near −3.5 and a small ε₂.", "From 2.70 eV to 3.23 eV, ε₁ is negative for one polarisation and positive for another. But to count as hyperbolic it has to be larger in size than ε₂ in both, and no such range is 0.05 eV wide. Within that stretch it comes nearest at 2.92 eV, where ε is −4.2 + 7.6i across c and 3.4 + 9.6i along c.", "The remaining notes are on the crystal's structure and ground state.", "The crystal lies 37 meV per atom above another structure of this formula, one built by analogy with a form of SrPdGa₃, in space group Cmcm."]}, "run_times": {"this_property": ["r²SCAN single point with independent-particle optics (5 atoms, 600 k-points, 74 bands, k·p interpolation between the k-points): 65 s on 4 vCPUs (Intel Xeon)."]}}